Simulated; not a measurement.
{"formula": "Zr3N4", "space_group": "I-43d", "property": "point defect", "of": {"defect": "C on N's site"}, "method": {"name": "HSE06 supercell at one k-point, with the atoms held where r²SCAN left them after a search in PBEsol, and corrected for its size", "program": "VASP 6.6.1, with our DFT code for the band gap and the permittivities, and pydefect 0.10.1 for the correction", "known_error": "Only two deep acceptors' levels were checked, which were 0.06 and 0.13 eV deeper than measured."}, "notes": ["Charges from +1 to −1 were calculated, in a supercell of 56 atoms whose images lie 9.6 Å apart. There, at one mean-value k-point, away from Γ, VASP relaxed seven defect structures with PBEsol, and then, with r²SCAN, the best at each charge that the defect held. A relaxation stops, often at its first step in the second functional, once it is predicted to gain under 4 meV more in the first or 8 meV in the second, and that gain is counted. One that runs out of steps may have up to 50 meV left. The size correction (after Kumagai and Oba) uses a static permittivity of 44.", "Only the nearest neighbours are listed, so longer bonds may be left out.", "The remaining notes are on the crystal's structure and ground state.", "The measured crystal that matches it was made under high pressure, and may be only metastable at normal pressure.", "A real form can lie above another if it is made at high pressure or temperature. DFT can also misrank two forms, as r²SCAN puts rutile above anatase, and hcp Co above bcc."], "caution": "The crystal's structure or ground state is in some doubt; see the notes after the results.", "structure": {"cell": {"a": 6.776}, "sites": [["Zr", "12a", 0.375, 0, 0.25], ["N", "16c", 0.0647, 0.0647, 0.0647]], "relaxed_in": "r²SCAN", "starting_structure": "a measured one from the Crystallography Open Database"}, "values": {"host_band_gap_eV": 1.56, "stable_charges": [1, -1], "transition_levels": [{"charges": "+1/-1", "above_valence_band_eV": 0.8, "below_conduction_band_eV": 0.76}]}, "ground_state": {"method": "r²SCAN", "program": "our DFT code", "energy_above_hull_meV_per_atom": 61, "magnetic_order": "none"}, "notes_on_the_results": {"notes": ["VASP then ran HSE06 on three of the defect's structures and on the perfect cell, with the atoms held. Those are the states that were stable in r²SCAN or might become so, and the hybrid hasn't tested any other charge. The valence-band top is the perfect cell's highest level, moved by r²SCAN's step from its k-point to the true top, and the gap of 1.6 eV is HSE06's by our DFT code.", "As the Fermi level rises through the gap, the defect's charge goes from +1 to −1. (+1/−1) lies 0.80 eV above the valence-band top and 0.76 eV below the conduction-band bottom. It takes more than one electron at once (negative U), and there the charge 0 lies 0.49 eV higher.", "Counting from the valence-band top, the study from r²SCAN's energies, in the same gap, has (+1/−1) at 0.75 eV.", "At a charge of −1, it has 6 Zr at 2.24 to 2.44 Å and 3 N at 2.65 Å, where N had 6 Zr at 2.22 to 2.49 Å and 3 N at 2.66 Å. At a charge of +1, it has 3 N at 1.54 to 2.85 Å and 4 Zr at 2.23 to 2.39 Å, where N had 6 Zr at 2.22 to 2.49 Å and 3 N at 2.66 Å (of which 2 Zr are now 2.62 to 2.69 Å away), and lies 0.4 Å off the site.", "The remaining notes are on the crystal's structure and ground state.", "The crystal lies 61 meV per atom above another structure of this formula, one from the Materials Project in space group Pnma.", "At its size, the gap in r²SCAN is typically 20 to 40% too narrow, by our tests, and can be under half the real one."]}, "run_times": {"this_property": ["Our DFT code, r²SCAN single point (14 atoms, 4×4×4 k-mesh): 8 s on 4 vCPUs (AMD EPYC).", "Our DFT code, HSE06 single point with band energies (14 atoms, 5×5×5 k-mesh, bands at 1 k-point): 42 s on 16 vCPUs (AMD EPYC).", "Our DFT code, r²SCAN single point with band energies (14 atoms, 5×5×5 k-mesh, bands at 4 k-points): 7 s on 4 vCPUs (AMD EPYC).", "Our DFT code, r²SCAN DFPT Γ-point phonons, permittivity and Born charges with their ground state (14 atoms, 6×6×6 k-mesh, further k-points of its own for the field's response): 42 s on 16 vCPUs (AMD EPYC).", "pydefect, finite-size charge corrections, 8 runs: 2 to 4 s each on 4 vCPUs, summing to 20 s.", "Its runs, timed or not, include those on the perfect crystal, and the semilocal search for the defect's structures."]}}